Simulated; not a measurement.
{"formula": "ZnInGaO4", "space_group": "R3m", "property": "point defect", "of": {"defect": "Ca on Zn's site"}, "method": {"name": "r²SCAN supercell at one k-point, searched from several starting structures in PBEsol, corrected for its size, and set against HSE06's band edges", "program": "VASP 6.6.1, with our DFT code for the band edges and the permittivity, and pydefect 0.10.1 for the correction", "known_error": "This sort of defect wasn't checked systematically, but donors' levels deeper than 0.1 eV were 0.4 eV from measured ones on average, and anion vacancies' 0.6 eV; formation energies were 0.5 eV off for Schottky and Frenkel pairs, nearly all in halides, and a like calculation of neutral oxygen vacancies was 0.8 eV off."}, "notes": ["Charges from +2 to −2 were calculated, in a supercell of 63 atoms whose images lie 9.9 Å apart. There, at one mean-value k-point, away from Γ, VASP relaxed 20 defect structures with PBEsol, and then, with r²SCAN, the best at each charge that the defect held. A relaxation stops, often at its first step in the second functional, once it is predicted to gain under 4 meV more in the first or 8 meV in the second, and that gain is counted. One that runs out of steps may have up to 50 meV left. The size correction (after Kumagai and Oba) uses a static permittivity of 9.4 to 13.0 by axis.", "An electron that might trap itself beside it wasn't sought. Only the nearest neighbours are listed, so longer bonds may be left out.", "The remaining notes are on the crystal's structure and ground state.", "The gap of an oxide of Zn, Cd, In or tetravalent Sn in r²SCAN is often half the real one."], "caution": "Some of these results are doubtful; see the notes after them.", "values": {"stable_charges": null, "transition_levels": null, "formation_energy_with_fermi_level_at_valence_band_top_eV": null, "formation_energy_with_fermi_level_in_mid_gap_eV": null}, "structure": {"cell": {"a": 3.311, "c": 25.764}, "sites": [["Zn", "3a", 0, 0, 0], ["In", "3a", 0, 0, 0.2157], ["Ga", "3a", 0, 0, 0.4316], ["O", "3a", 0, 0, 0.0977], ["O", "3a", 0, 0, 0.3553], ["O", "3a", 0, 0, 0.5074], ["O", "3a", 0, 0, 0.9235]], "relaxed_in": "r²SCAN", "starting_structure": "a calculated one from the Materials Project"}, "ground_state": {"method": "r²SCAN", "program": "our DFT code", "energy_above_hull_meV_per_atom": 22, "magnetic_order": "none"}, "notes_on_the_results": {"notes": ["The band edges are HSE06's, by our DFT code, 3.0 eV apart. Aligned by the mean electrostatic potential, HSE06's valence-band top lies 0.96 eV below r²SCAN's, and its conduction-band bottom 0.29 eV above r²SCAN's, whose gap is 1.76 eV with the supercell's settings. Unless it is said below, a deep level stays put while those edges move, so its depth changes by that edge's shift.", "The defect's levels aren't settled, since the search for a trapped hole found only one that has at most a quarter of its orbital on any one atom, and whose depth this method can't give.", "What follows is what came out all the same, and none of it is settled. The states that are counted give no level in the gap.", "At a charge of 0, it has 5 O at 2.17 to 2.41 Å, where Zn had 5 O at 1.97 to 2.52 Å.", "At a charge of +2 it can rearrange, but the best such structure that was found misses being stable by 0.49 eV where it comes nearest: it has 5 O at 2.16 to 2.47 Å, where Zn had 5 O at 1.97 to 2.52 Å, and lies 0.8 Å off the site, and one O atom has moved 1.0 Å off its site, and two O have formed a bond of 1.55 Å.", "Formation energy, not settled: 0.76 eV with the Fermi level in mid-gap (0.76 eV at the valence-band top and 0.76 eV at the conduction-band bottom), under the conditions of growth that favour the defect most, with chemical potentials, counted from the elements at 0 K, of −5.50 eV for Ca and −2.17 eV for Zn, in equilibrium with solid In₂O₃ from the Materials Project, solid ZnO from the Materials Project and solid CaIn₂O₄ (structure by analogy). These energies put the crystal 22 meV per atom above its competing phases of other formulas, which is within the functional's error, so it is taken as level with them, which narrows the chemical potentials' range or fixes them.", "These further numbers aren't settled. At a charge of +1 the search for a trapped hole found one that is bound by 0.32 eV, but only 14% of it lies on its leading atom. The distortion that traps the hole costs 0.42 eV, so that its light would peak at 2.27 eV.", "No functional gave this defect settled charges or levels, so there are none to compare.", "Across a series of dopants on Zn's site in this crystal, r²SCAN, HSE06 and DD-RSH-CAM mostly agree on the trend of the levels that all three give as values. Among 15 dopants, 74 pairs of those levels have the same charges and lie at least 5% of the gap apart in some functional, and all three put 62 of these pairs in the same order. That leaves out any level that one of them doesn't settle, on which they may agree less. On whether a dopant can turn positive, negative, both or neither anywhere in the gap, they agree for 13 of the 15 whose stable charges all three give."]}, "run_times": {"this_property": ["Our DFT code, r²SCAN single point (7 atoms, 121 k-points): 4 s on 4 vCPUs (AMD EPYC).", "Our DFT code, HSE06 single point with band energies (7 atoms, 121 k-points, bands at 3 k-points): 31 s on 16 vCPUs (AMD EPYC).", "Our DFT code, r²SCAN single point with band energies (7 atoms, 432 k-points, bands at 4 k-points): 5 s on 4 vCPUs (AMD EPYC).", "Our DFT code, r²SCAN DFPT Γ-point phonons, permittivity and Born charges with their ground state (7 atoms, 256 k-points, further k-points of its own for the field's response): 15 s on 16 vCPUs (AMD EPYC).", "pydefect, finite-size charge corrections, 24 runs: 1 to 4 s each on 4 vCPUs, summing to 56 s.", "Its runs, timed or not, include those on the perfect crystal, and any on an element, but not those behind its hull of competing phases."]}}